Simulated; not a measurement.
{"material": "amorphous In₃₁Zn₂₇Sn₂₃Si₁₉ oxide", "family": "amorphous oxide semiconductors", "design": {"base": "Sn", "second": "Si", "second_percent": 19, "third": "Zn", "third_percent": 27, "fourth": "In", "fourth_percent": 31}, "nominal_atomic_percent": {"In": 12.04, "O": 61.17, "Si": 7.38, "Sn": 8.93, "Zn": 10.49}, "method": "One cell of this glass, which learned potentials quenched from the melt and DFT then relaxed. One cell's values scatter about the glass's. Springs kept the hot anions from pairing. So fast a quench leaves more disorder than a real glass has, and the composition may really crystallise or unmix. VASP then calculated the cells in r²SCAN+rVV10 at one k-point, without spin. A cell counts as relaxed if no force is over 0.15 eV/Å. A learned potential proposes how the ions follow a strain or a field, and directions in which it slides are pinned. That can leave one cell's modulus a fifth too high. The moduli are Voigt's averages, an upper bound. Neighbours are counted within 1.32 times the cation's usual distance to its three nearest anions, and their means are over the cations. The mean bond length averages each kind of bond's median. The formation energy is from the elements' crystals and molecules, whose runs had their own cutoff and k-meshes, with no correction. The electrons' responses are plain r²SCAN's. ε∞ is from our DFT code, by perturbation theory on a 3×3×3 mesh, with the cells as VASP had relaxed them. The ions' part of κ is VASP's, with Born charges from a finite field at one k-point. The spectrum is VASP's, of independent electrons on a 3×3×3 mesh, with the empty bands raised by HSE06's shift. Tauc's line is fitted where α is 30,000 to 200,000 per cm, and no gap is given where it ends well below the cells' lowest transitions. The index is at 633 nm, from our DFT code's ε∞, with that spectrum's dispersion.", "check_against_measurements": {"summary": "Against measurements on dense films and bulk glasses of oxides and oxynitrides, this method's mean error, and its root-mean-square error in a change, were: density 1% low and 5% (45 cases); Young's modulus 18% low and 21% (29 cases); index 1% high and 3% (34 cases); dielectric constant κ 3% low and 37% (76 cases); Tauc gap 13% low and 23% (31 cases, and 1 with no value). Over amorphous materials of all sorts, they were 1% high and 2% for 50 bond lengths, and 1% high and 13% for 53 coordination numbers. No formation energy or thermal conductivity was compared. Those cases had ε∞ from VASP's finite field at one k-point, so the index and κ with our DFT code's ε∞ haven't been compared with measurements.", "properties": {"density": {"bar": "met", "least_change_taken_as_resolved": "12%"}, "Young's modulus": {"bar": "missed, with an error in a change of 21% (23% among films), against a bar of 11% and 64% for predicting no change", "least_change_taken_as_resolved": "26%"}, "refractive index": {"bar": "missed, with an error in a change of 4.1% among films, against a bar of 3.5% and 19% for predicting no change", "least_change_taken_as_resolved": "7%"}, "dielectric constant κ": {"bar": "missed, with an error in a change of 37% (45% among films), against a bar of 15% and 90% for predicting no change", "least_change_taken_as_resolved": "57%"}, "mean bond length": {"bar": "missed, with an error in a change of 2.7% among films, against a bar of 2% and 22% for predicting no change", "least_change_taken_as_resolved": "4%"}, "mean coordination number": {"bar": "missed, with an error in a change of 13% (15% among films), against a bar of 10% and 69% for predicting no change", "least_change_taken_as_resolved": "17%"}}}, "atoms_in_the_cell": {"In": 12, "O": 60, "Si": 7, "Sn": 9, "Zn": 10}, "density_g_per_cm3": 5.519, "youngs_modulus_gpa": 94.89, "mean_coordination": 5.026, "mean_bond_length_angstrom": 2.015, "formation_energy_ev_per_atom": -1.969, "static_dielectric_constant": 11.24, "refractive_index": 1.969, "bulk_modulus_gpa": 96.746, "shear_modulus_gpa": 35.499, "electronic_dielectric_constant": 3.727, "hse06_gap_between_levels_at_gamma_ev": 2.616, "failures": [], "structure_from_the_learned_potential": {"cubic_cell_side_angstrom": 10.884, "positions_angstrom": {"In": [[2.893, 1.153, 7.121], [2.047, 4.596, 1.51], [8.128, 2.995, 6.078], [9.115, 7.957, 5.189], [4.768, 1.983, 0.611], [7.896, 0.846, 0.244], [2.791, 4.209, 9.312], [10.494, 9.297, 10.633], [7.991, 8.671, 9.14], [0.36, 3.869, 7.078], [10.397, 0.121, 7.41], [1.505, 9.142, 5.609]], "O": [[6.551, 4.294, 9.632], [6.759, 10.509, 4.919], [2.463, 7.963, 7.091], [10.418, 1.196, 3.56], [9.217, 2.391, 10.56], [4.575, 1.392, 5.664], [7.249, 8.34, 2.396], [3.712, 2.722, 8.252], [9.423, 4.82, 8.306], [6.952, 7.737, 5.312], [7.558, 2.256, 4.26], [1.816, 6.714, 1.802], [2.453, 0.578, 2.275], [6.745, 9.922, 8.015], [4.726, 7.26, 3.366], [6.073, 8.314, 10.048], [9.453, 6.539, 3.637], [4.315, 9.801, 3.648], [2.253, 0.131, 5.21], [9.509, 10.293, 9.075], [9.976, 3.743, 5.465], [1.269, 5.523, 7.977], [1.632, 10.268, 8.017], [7.234, 6.036, 0.535], [3.521, 8.688, 9.419], [3.472, 4.831, 3.494], [10.07, 8.656, 1.707], [4.304, 6.321, 0.387], [1.514, 7.903, 4.073], [8.924, 0.957, 6.176], [1.205, 8.083, 9.584], [6.732, 2.141, 7.387], [4.94, 1.916, 2.686], [9.386, 6.926, 6.923], [3.616, 0.258, 10.752], [2.804, 9.045, 1.211], [10.018, 4.734, 10.797], [3.425, 3.53, 0.337], [8.492, 4.32, 2.29], [4.559, 5.894, 5.59], [8.329, 9.641, 0.321], [0.83, 1.778, 6.852], [0.664, 2.908, 1.0], [6.821, 2.649, 0.984], [10.444, 9.382, 6.118], [2.374, 2.507, 4.174], [7.456, 4.943, 6.511], [8.133, 0.136, 2.225], [0.961, 4.509, 3.351], [6.147, 5.075, 3.477], [6.044, 0.723, 10.243], [4.341, 5.592, 8.485], [9.574, 7.477, 9.867], [0.924, 10.806, 0.402], [1.654, 5.596, 10.465], [4.396, 10.733, 7.751], [0.679, 3.176, 9.233], [2.098, 4.524, 5.854], [9.011, 9.482, 3.778], [7.202, 6.697, 8.294]], "Si": [[8.403, 5.808, 7.508], [2.213, 8.822, 8.442], [10.656, 3.195, 10.567], [8.57, 9.35, 2.066], [2.476, 10.605, 0.889], [2.217, 4.114, 4.318], [4.773, 5.74, 3.975]], "Sn": [[3.746, 0.894, 3.895], [8.592, 0.546, 4.195], [5.128, 10.003, 9.468], [5.79, 6.228, 9.945], [6.029, 8.83, 3.935], [2.695, 7.355, 0.096], [6.079, 0.401, 6.659], [7.974, 4.189, 0.315], [10.808, 6.054, 9.368]], "Zn": [[9.854, 4.551, 3.671], [0.769, 1.537, 4.908], [6.576, 3.182, 2.934], [7.665, 6.205, 2.529], [0.179, 7.317, 2.786], [3.05, 8.218, 3.025], [3.032, 6.023, 6.899], [5.547, 3.3, 8.334], [6.114, 6.44, 6.485], [0.548, 1.26, 1.987]]}}, "structure_relaxed_by_dft": {"cubic_cell_side_angstrom": 10.86, "positions_angstrom": {"In": [[2.883, 1.16, 7.103], [2.066, 4.586, 1.505], [8.111, 2.988, 6.083], [9.088, 7.938, 5.194], [4.777, 1.981, 0.594], [7.896, 0.839, 0.226], [2.797, 4.201, 9.285], [10.471, 9.272, 10.613], [7.963, 8.654, 9.122], [0.365, 3.867, 7.052], [10.374, 0.125, 7.406], [1.495, 9.122, 5.583]], "O": [[6.549, 4.294, 9.615], [6.733, 10.483, 4.903], [2.467, 7.955, 7.064], [10.388, 1.196, 3.551], [9.219, 2.379, 10.526], [4.568, 1.403, 5.647], [7.221, 8.324, 2.387], [3.71, 2.727, 8.216], [9.396, 4.787, 8.293], [6.922, 7.717, 5.318], [7.535, 2.257, 4.262], [1.808, 6.7, 1.793], [2.443, 0.577, 2.266], [6.723, 9.883, 7.979], [4.716, 7.24, 3.358], [6.048, 8.3, 10.041], [9.42, 6.524, 3.642], [4.296, 9.774, 3.641], [2.246, 0.13, 5.2], [9.476, 10.282, 9.068], [9.945, 3.747, 5.459], [1.251, 5.54, 7.936], [1.619, 10.254, 8.012], [7.231, 6.033, 0.548], [3.513, 8.654, 9.394], [3.466, 4.815, 3.472], [10.06, 8.647, 1.715], [4.296, 6.303, 0.406], [1.508, 7.845, 4.081], [8.91, 0.954, 6.161], [1.195, 8.062, 9.555], [6.72, 2.133, 7.388], [4.933, 1.9, 2.667], [9.365, 6.899, 6.923], [3.613, 0.257, 10.714], [2.797, 9.027, 1.201], [10.007, 4.728, 10.776], [3.438, 3.522, 0.326], [8.488, 4.295, 2.283], [4.535, 5.87, 5.581], [8.3, 9.601, 0.323], [0.825, 1.782, 6.842], [0.691, 2.905, 0.995], [6.817, 2.638, 0.974], [10.416, 9.35, 6.126], [2.363, 2.493, 4.155], [7.411, 4.922, 6.518], [8.128, 0.141, 2.209], [0.955, 4.508, 3.338], [6.142, 5.057, 3.469], [6.043, 0.71, 10.212], [4.35, 5.588, 8.465], [9.545, 7.461, 9.849], [0.916, 10.792, 0.386], [1.658, 5.587, 10.427], [4.374, 10.701, 7.727], [0.702, 3.183, 9.204], [2.098, 4.503, 5.839], [8.979, 9.456, 3.777], [7.183, 6.684, 8.293]], "Si": [[8.374, 5.783, 7.505], [2.202, 8.804, 8.42], [10.651, 3.19, 10.541], [8.55, 9.327, 2.059], [2.469, 10.587, 0.876], [2.21, 4.1, 4.3], [4.765, 5.72, 3.966]], "Sn": [[3.739, 0.89, 3.882], [8.565, 0.547, 4.182], [5.106, 9.982, 9.445], [5.785, 6.22, 9.945], [6.011, 8.805, 3.929], [2.693, 7.34, 0.088], [6.062, 0.404, 6.643], [7.967, 4.18, 0.315], [10.782, 6.043, 9.341]], "Zn": [[9.836, 4.534, 3.663], [0.756, 1.534, 4.902], [6.562, 3.17, 2.925], [7.659, 6.199, 2.533], [0.171, 7.289, 2.782], [3.034, 8.189, 3.016], [3.005, 6.019, 6.872], [5.539, 3.34, 8.284], [6.07, 6.435, 6.508], [0.537, 1.26, 1.979]]}}, "run_times": ["r²SCAN response to a field in our DFT code, 4 runs (98 to 103 atoms): 26 to 41 s each on one H100."]}